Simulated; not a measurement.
{"formula": "MnB", "space_group": "I4_1/amd", "property": "magnetocrystalline anisotropy and orbital moments", "method": {"name": "r²SCAN with spin–orbit coupling, in the projected form, by second variation, summed by tetrahedra, without the spins' canting", "program": "dft", "known_error": "On 20 ferromagnetic metals in our tests, given their measured structures and orders, it had the measured easy direction for 16 and the anisotropy constant within a factor of two for 10, but another order can reverse its sign. r²SCAN has no unique form for spins that can tilt. On 60 random magnets with small cells, in the DFT code but with smearing, older PAW data and coarser k-meshes, the spin–orbit part in its multicollinear form, which we trust less, differed from the projected form's by a median of 21%, and had the other sign for 6."}, "notes": ["The anisotropy is for 0 K, and includes the dipolar energy. We haven't tested the orbital moments against measurements.", "The remaining notes are on the crystal's structure and ground state.", "r²SCAN can give a metal moments that are too large, or that the real one lacks, and can choose the wrong order."], "structure": {"origin_choice": 2, "cell": {"a": 2.962, "c": 15.304}, "sites": [["Mn", "8e", 0, 0.25, 0.0723], ["B", "8e", 0, 0.25, 0.2159]], "relaxed_in": "r²SCAN", "starting_structure": "a guess, made by putting other elements into another crystal's structure, and relaxing or resizing it with learned potentials"}, "values": {"anisotropy_constant_MJ_per_m3": -0.52, "anisotropy_energy_meV_per_magnetic_atom": -0.054, "easy_plane_at_right_angles_to": "c", "direction_is_clear_of_the_k_point_error": true, "field_that_turns_it_out_of_the_plane_T": 0.86, "spin_magnetisation_T": 1.53, "orbital_moments_μB": {"spins along c": {"Mn": 0.016}, "spins along a": {"Mn": 0.019}}}, "measured": ["Measured on MnB (Pnma): saturation moment per atom 0.97 μB (0 K).", "Measured on MnB (Pnma): saturation moment per atom 0.96 μB (0 K).", "Measured on MnB (Pnma): saturation moment per atom 0.96 μB (extrapolated to 0 K)."], "ground_state": {"method": "r²SCAN", "program": "dft", "energy_above_hull_meV_per_atom": 12, "magnetic_order": "ferromagnetic"}, "notes_on_the_results": {"notes": ["Spin–orbit coupling is added to the collinear state by second variation. In r²SCAN the spin moments within atomic spheres are Mn 2.26, B −0.11 μB.", "The spins lie in the plane at right angles to c. Along c they cost 0.054 meV per magnetic atom more, so K = −0.52 MJ/m³, to within about 0.01 from the k-points and how they are summed.", "In meV per magnetic atom, the energy along a less that along c is made of −0.057 from spin–orbit coupling in second variation with smearing, +0.000 from removing the smearing and +0.002 from the dipolar fields between the atoms (without a sample's shape). Half the change in each element's spin–orbit energy is Mn −0.056, B +0.000. That splits what two elements cause together equally between them, and would add up to the first part if second order were exact.", "Orbital moments are means over a site's atoms, projected on orthogonalised (Löwdin) atomic orbitals, in second variation, and positive where parallel to the atom's spin.", "As a magnet it has no easy axis, and so no magnetic hardness.", "The dipolar part is summed over the spin density of the run without spin–orbit coupling. It leaves out each atom's field on itself, taking an atom to be all the points that lie nearest to it.", "In its projected form, r²SCAN sees the spin density only along the direction that is being tested, so a tilt of the spins away from that direction has no exchange field. Symmetry lets the spins cant when they lie along some of these directions. The projected form leaves out the energy of that canting, which can exceed the whole anisotropy, and reverse its sign.", "The finest k-mesh has 5,400 points. The directions' energies are summed on it by tetrahedra, which have no smearing but converge more slowly with the k-mesh. The density, the spin and orbital moments and the elements' shares have a Gaussian smearing of 0.1 eV. The PAW data and the cutoff, of 528 eV, are the defaults of the DFT code.", "The remaining notes are on the crystal's structure and ground state.", "The crystal lies 12 meV per atom above another structure of this formula, a measured one (COD 4003013) in space group Pnma."]}, "run_times": {"this_property": ["r²SCAN single point (8 atoms, 675 k-points, spin-polarised): 7 s on 4 vCPUs (Intel Xeon).", "NumPy and SciPy, dipolar sum over the spin density: 2 s on 4 vCPUs (Intel Xeon).", "r²SCAN single point with force-theorem magnetic anisotropy, continued from the converged state (8 atoms, 675 k-points, 5,400-point k-mesh for the non-self-consistent bands, spin-polarised): 68 s on 4 vCPUs (Intel Xeon).", "Together these used 5.1 vCPU-minutes."]}}